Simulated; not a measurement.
{"formula": "Co(BrO4)2·6H2O", "space_group": "P-3m1", "property": "effective masses", "method": {"name": "r²SCAN+rVV10 without spin–orbit coupling or phonons, as the bare bands' conductivity masses, averaged over each edge's carriers at 300 K", "program": "The DFT code and BoltzTraP2 26.3.1"}, "notes": ["A carrier's mass is the harmonic mean over directions.", "The distance to the next band is the least at one k-point, among the states within 0.1 eV of the edge.", "A density-of-states mass is that of one band with both spins which would hold as many carriers.", "The moments are held in their order, which a real crystal may have lost at 300 K. Another order, even of nearly the same energy, can halve or double a heavy mass.", "Values are capped at 50 mₑ. A heavier mass is only rough, and the interpolation's noise can make it far too light.", "The remaining notes are on the crystal's structure and ground state.", "Without a U, the gap in r²SCAN+rVV10 of a compound with moments on an open d shell can be several times too narrow.", "r²SCAN+rVV10 can choose the wrong magnetic order, or give one to a crystal that really has none."], "caution": "Some of these results are doubtful; see the notes after them.", "values": {"electron_mass_mₑ": 0.85, "electron_masses_by_direction_mₑ": {"in the ab plane": 0.83, "along c": 0.87}, "electron_density_of_states_mass_mₑ": 0.78, "effective_density_of_conduction_states_at_300_K_per_cm3": 1.7e+19, "conduction_bottom_at": "Γ", "distance_to_the_next_conduction_band_of_its_spin_eV": 0.83, "distance_to_the_conduction_bottom_of_the_other_spin_eV": 0.0, "hole_mass_mₑ": "over 50", "hole_masses_by_direction_mₑ": {"in the ab plane": "over 50", "along c": "over 50"}, "hole_density_of_states_mass_mₑ": 33, "effective_density_of_valence_states_at_300_K_per_cm3": 4.8e+21, "valence_top_at": "M", "distance_to_the_next_valence_band_of_its_spin_eV": 0.0, "distance_to_the_valence_top_of_the_other_spin_eV": 0.96}, "structure": {"cell": {"a": 7.809, "c": 5.302}, "sites": [["Co", "1a", 0, 0, 0], ["H", "12j", 0.0687, 0.3375, 0.2251], ["Br", "2d", "1/3", "2/3", 0.6688], ["O", "2d", "1/3", "2/3", 0.3637], ["O", "6i", 0.1263, 0.8737, 0.2204], ["O", "6i", 0.4462, 0.5538, 0.7749]], "relaxed_in": "r²SCAN+rVV10", "starting_structure": "a measured one from the Crystallography Open Database"}, "ground_state": {"method": "r²SCAN+rVV10", "program": "dft", "energy_above_hull_meV_per_atom": 160, "magnetic_order": "ferromagnetic", "kind_of_order_is_decided_in_this_method": false}, "notes_on_the_results": {"notes": ["The valence band comes within 0.02 eV of its top at Γ too.", "Holes, whose edge lies at M: 620 mₑ in the ab plane and 550 along c, with a harmonic mean of 590. Their band comes within 0.02 eV of that edge at Γ, where the gap counts as direct. Their density-of-states mass, that of one band with both spins which would hold as many carriers as all their valleys do, is 33.2 mₑ. At the edge's own wavevector, the next band of its spin lies 0.02 eV lower. Among the states within 0.1 eV of the edge, that vertical distance falls to zero. The other spin's edge lies about 0.96 eV lower.", "The gap of these bands, 1.26 eV, is well under HSE06's, 3.47, but HSE06 can overstate the gaps of such compounds, so either may be the nearer.", "The remaining notes are on the crystal's structure and ground state.", "Its volume ends 8% smaller and its cell's c ends 6% shorter than in the measured structure from which it began. The calculation leaves out thermal and zero-point expansion.", "The magnetic order is undecided, since the lowest states are too close to rank with confidence."], "on_the_method": {"known_error": "We have no test on magnets or on crystals of molecules or on bands as narrow as its holes', whose masses depend strongly on the functional, and whose real carriers often hop as small polarons."}}, "run_times": {"this_property": ["r²SCAN+rVV10 single point with band energies, 5 runs (29 atoms, 288 k-points, spin-polarised): from 15 s (bands at 31 k-points) to 39 s (bands at 320 k-points) on 16 vCPUs, summing to 2.1 min.", "BoltzTraP2, band interpolation and Boltzmann transport (29 atoms, 4 bands, 115 irreducible k-points): 3 s on 4 vCPUs (AMD EPYC).", "Together these used 34 vCPU-minutes."]}}